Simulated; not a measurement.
{"formula": "BaAuSb", "space_group": "P-6m2", "property": "plasma frequency and Fermi velocity", "method": {"name": "r²SCAN+rVV10", "program": "The DFT code and BoltzTraP2 26.3.1", "known_error": "In our tests on 28 metals, its plasma frequencies missed the measured ones by 13% in the median and were mostly too high, most of all in the magnets Fe and FeSn, at 1.7 and 2.6 times the measured."}, "notes": ["BoltzTraP2 interpolated the bands from 7588 irreducible k-points. The sums over the Fermi surface are at 300 K, without spin–orbit coupling. The plasma frequency is Drude's, unscreened. All electrons are taken to have one mean free path λ, which isn't calculated. Correlations that make electrons heavier are left out."], "values": {"plasma_frequency_eV": 1.42, "rms_fermi_velocity_1e5_m_per_s": 4.3, "resistivity_times_mean_free_path_1e-16_ohm_m2": 157, "lowest_plasma_frequency_eV": 0.69, "highest_plasma_frequency_eV": 1.67, "resistivity_times_mean_free_path_along_best_axis_1e-16_ohm_m2": 132, "resistivity_times_mean_free_path_along_worst_axis_1e-16_ohm_m2": 254}, "structure": {"cell": {"a": 4.741, "c": 4.744}, "sites": [["Ba", "1a", 0, 0, 0], ["Au", "1d", "1/3", "2/3", 0.5], ["Sb", "1f", "2/3", "1/3", 0.5]], "relaxed_in": "r²SCAN+rVV10", "starting_structure": "a calculated one from the Alexandria database"}, "ground_state": {"method": "r²SCAN+rVV10", "program": "dft", "energy_above_hull_meV_per_atom": 19, "magnetic_order": "none"}, "notes_on_the_results": {"notes": ["The plasma frequency is 1.67 eV in the ab plane and 0.69 along c, with a root mean square of 1.42. On their own k-mesh, these sums have 0.13 states per eV and atom at the Fermi level.", "The resistivity times λ is 132 × 10⁻¹⁶ Ω m² in the ab plane and 254 along c, with a harmonic mean of 157.", "The remaining notes are on the crystal's structure and ground state.", "The crystal lies 19 meV per atom above another structure of this formula, a measured one (COD 2200818) in space group P6_3/mmc."]}, "run_times": {"this_property": ["r²SCAN+rVV10 single point with band energies, 8 runs (3 atoms, 9×9×9 k-mesh): from 13 s (bands at 84 k-points) to 20 s (bands at 320 k-points) on 4 vCPUs, summing to 2.1 min.", "r²SCAN+rVV10 single point with band energies, 5 runs (3 atoms, 9×9×9 k-mesh): from 9 s (bands at 1,120 k-points) to 18 s (bands at 2,529 k-points) on 16 vCPUs, summing to 71 s.", "BoltzTraP2, band interpolation and Boltzmann transport, 5 runs (3 atoms, 3 bands): from 8 s (84 irreducible k-points) to 74 s (2,800 irreducible k-points) on 4 vCPUs (AMD EPYC), summing to 1.9 min.", "BoltzTraP2, band interpolation and Boltzmann transport (3 atoms, 3 bands, 7,588 irreducible k-points): 5.0 min on 32 vCPUs (Intel Xeon).", "Together these used 3.3 vCPU-hours."]}}